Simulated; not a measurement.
{"property": "capture of carriers at a defect's level", "host": "monoclinic HfO₂", "formula": "HfO2", "space_group": "P2_1/c", "defect": "S on a site of O next to an interstitial O", "symbol": "S_O–O_i", "level": "(0/-1)", "lies_on": "site 2 of O's 2 kinds (3 Hf at a mean 2.08 Å in the crystal)", "series": ["Capture at the levels of S_O–O_i in monoclinic HfO₂", "Capture at the (0/-1) level of S_O in monoclinic HfO₂, alone and with a neighbouring defect", "Capture at the (0/-1) level of O_i in monoclinic HfO₂, alone and with a neighbouring defect"], "method": "Every value is calculated by DFT, and not measured, in our plane-wave PAW DFT code. Each is under its method's name: the screened hybrid HSE06; DD-r²SCAN, which is r²SCAN with a share of 1/ε∞ = 0.22 of unscreened exact exchange; the middle-range hybrid HISS; or plain r²SCAN, whose gap is too narrow. The cell has 144 sites, on r²SCAN's lattice, with one mean-value k-point and smooth cutoffs centred on 510 eV (HSE06 and HISS) and 540 eV (DD-r²SCAN and r²SCAN). Each charge's start came from a search of many sites, shapes and spins in r²SCAN and HSE06, on an earlier build. HSE06 relaxed those starts. To find two states that a downhill path joins, one charge's structure is then given the other charge and relaxed. Each method relaxed both states at those spins, and followed each along the line through the minima, with closed shells kept unpolarised. Lower electronic states were searched for at both minima's structures, and not at the other points. The points take a looser SCF tolerance than the default, which moved a test's energy by under 0.2 meV. Where the carrier leaves its orbital on the defect, the difference of the two curves is extended as a straight line. Levels have Kumagai and Oba's correction (Phys. Rev. B 89, 195205), and count from that method's own band edges. The ions beyond the cell are added, as a second vibration that a point charge displaces, to the relaxation energies, Huang–Rhys factors, light, barriers and cross-sections. Cross-sections follow Alkauskas, Yan and Van de Walle (Phys. Rev. B 90, 075202), on each method's anharmonic curves. All take HSE06's electron–phonon coupling with the bands within 26 meV of the edge, uncorrected for the cell's charge, and a point charge's Sommerfeld factor at HSE06's harmonic mean mass. That analysis is by our own code. There is no spin–orbit coupling, dispersion term, vibrational entropy or narrowing of the gap by vibrations.", "lab_check": {"result": "This kind missed most of the marks that were set before it was compared with measurements. Only its levels passed. The figures are HSE06's, mostly for Si, Ge and GaN, and no gate oxide or silicon nitride was checked.", "levels": "Passed in HSE06 and DD-r²SCAN, and missed in the other two. 55 of 57 were found, and missed by 0.13 eV on average (10% of the gap), and by up to 0.67. DD-r²SCAN's missed by 0.13, HISS's by 0.18 and r²SCAN's by 0.28. Differences within a host missed by 0.14 eV, which is 90% of their mean size, though those over 0.2 eV had the right sign in 93% of pairs. The only three in oxides (Ga₂O₃ and ZnO) were all about 0.4 eV too shallow (34 to 71% of their depth). HSE06's gaps of GaN and AlN are 8% too narrow, and the other hybrids' 5 to 16% too wide. Oxides' gaps may be further off.", "relaxation_energies": "Missed. 20 were too large by 0.17 eV on average (53% of the measured mean), as an offset and not a factor, and the other hybrids' were larger still. In GaN about 0.07 eV of that comes from how the measured ones are defined. Changes within a host were good to 28%, and those over 0.1 eV had the right sign in 96% of pairs. Ten phonon energies were 37% too low, largely as they leave out the ions beyond the cell.", "light": "Missed. All 16 energies were too low, by 0.45 eV on average (17%; DD-r²SCAN's missed by 12% and HISS's by 11%) and by up to 1.3 in ZnO, though changes over 0.2 eV within a host all had the right sign. Ten widths in GaN were within 11% on average, but their order was unreliable.", "cross_sections": "Missed badly. 30 of 44 got a value. The 16 that release under three times their relaxation energy were off by a median factor of 10, and by up to 10⁵. The other 14 were off by a median factor of about 6,000, and by up to 10¹⁰ or more, nearly all too low, as were all 7 at attractive centres.", "barriers": "Missed. The cross-sections' own had a value for only 11, which missed by 0.02 eV on average, or as much as their size. Of the 16 classical barriers on the curves, 8 were under 0.1 eV, and the rest were 0.12 to 2.3 eV. So a high barrier or a small cross-section here doesn't show that the real capture is slow."}, "known_error": "A random sample, of 69 levels of 25 defects, was repeated in HSE06 in a cell about twice as large, at one k-point. In gaps over 2 eV the levels moved by 0.3% of the gap on average, the relaxation energies by 1.5% of their mean and the barriers by 5% of theirs. In narrower gaps those were 1.3%, 7% and 27%, the last mostly in a few cases. Cross-sections typically moved under twofold, but at worst by over 10⁵ (in Ge). By the later, fuller set of those repeats, about one in nine distances between the minima, and one in seven Huang–Rhys factors, moved by 10% or more. Searching 26 crossings in all coordinates changed their barriers by about 20% of their mean, and lowered 5 by over 0.1 eV. In a small cell, VASP's HSE06 repeated 172 sums of the two relaxation energies to 0.3% of their mean in the wider gaps, and to 0.5% in the narrower. In one more it ended in another electronic state, and was 55% higher. A barrier that rests on an extended curve is rough. Searching 61 defects again, with three times the random moves, found a lower state at 7 of their 183 stable charges (4%).", "definitions": "Q is the mass-weighted distance along the straight line from the higher charge's minimum (x = 0) to the lower's (x = 1). A charge's relaxation energy is its energy at the other's structure above its own minimum. Its phonon energy is from the cell's curvature along Q about that minimum, and its Huang–Rhys factor counts the phonons in its relaxation. A barrier on the curves is the least classical energy at which the two states meet, with the carrier at its band's edge. Tunnelling or a crossing off the line can make a real activation energy far lower, and a repulsive centre's field adds to it. Marcus's is (released − λ)²/4λ, for the mean relaxation energy λ, where the two are within twofold. A capture is inverted if it releases more than the final charge's relaxation energy. Light's energies are vertical ones, between the level and that band's edge. They're given where they lie in the gap and both charges keep the carrier on the defect, and don't show that it glows. A width is at half height, for a Gaussian. It takes one vibration along the line for all those in the cell, and so is narrower than they would give wherever soft and stiff ones both take part. A cross-section is for direct capture by many phonons alone, into one final structure, and is the coefficient over √(3kT/m), with the density-of-states mass. It leaves out capture through excited or hydrogen-like states, other vibrations, Auger capture and light, so a real one can be far larger. The carrier is taken to be in its band, though many oxides trap holes by themselves. A host's atom between the sites, with an empty site beside it, has sometimes just swung aside by about 1 Å, with its bonds whole. A small v is a vacancy.", "notes_with_values_in_HSE06_unless_they_name_another_method": ["In this host HSE06 traps a hole with no defect, about 0.11 eV from its band's edge. So a defect binds one only by as much as its level is deeper than that.", "Some of these results are doubtful; see the notes after them."], "band_gap_eV": {"HSE06": 5.72, "DD-r²SCAN": 6.58, "HISS": 6.58, "r²SCAN": 4.59}, "level_above_valence_band_eV": {"HSE06": 3.75, "DD-r²SCAN": 4.13, "HISS": 4.39, "r²SCAN": 2.86}, "distance_between_the_minima_u½Å": {"HSE06": 3.65, "DD-r²SCAN": 3.6, "HISS": 3.61, "r²SCAN": 3.69}, "longest_move_of_an_atom_Å": {"HSE06": 0.33, "DD-r²SCAN": 0.31, "HISS": 0.31, "r²SCAN": 0.33}, "part_of_each_relaxation_energy_from_ions_beyond_the_cell_eV": 0.28, "states": [{"charge": 0, "net_spin_μB": 0, "structure_in_HSE06": "One S lies between the sites, with 1 O at 1.70 Å and 5 Hf at 2.45 to 2.93 Å.", "relaxation_energy_eV": {"HSE06": 2.04, "DD-r²SCAN": 2.12, "HISS": 2.28, "r²SCAN": 1.81}, "phonon_energy_meV": {"HSE06": 41, "DD-r²SCAN": 43, "HISS": 44, "r²SCAN": 40}, "Huang_Rhys_factor": {"HSE06": 46.0, "DD-r²SCAN": 46.0, "HISS": 48.0, "r²SCAN": 42.0}}, {"charge": -1, "net_spin_μB": 1, "structure_in_HSE06": "One S lies between the sites, with 5 O at 2.13 to 2.70 Å and 4 Hf at 2.42 to 2.81 Å.", "relaxation_energy_eV": {"HSE06": 1.76, "DD-r²SCAN": 1.83, "HISS": 1.9, "r²SCAN": 1.65}, "phonon_energy_meV": {"HSE06": 31, "DD-r²SCAN": 32, "HISS": 33, "r²SCAN": 29}, "Huang_Rhys_factor": {"HSE06": 51.0, "DD-r²SCAN": 52.0, "HISS": 53.0, "r²SCAN": 50.0}}], "electron_capture": {"reaction": "S_O–O_i(0) + e⁻ → S_O–O_i(-1)", "centre": "neutral", "energy_released_eV": {"HSE06": 1.97, "DD-r²SCAN": 2.45, "HISS": 2.18, "r²SCAN": 1.72}, "barrier_rests_on_an_extended_curve_in": "r²SCAN", "barrier_on_the_curves_eV": {"HSE06": 0.02, "HISS": 0.02, "r²SCAN": 0.0}, "Marcus's_barrier_eV": {"HSE06": 0.0, "DD-r²SCAN": 0.03, "HISS": 0.0, "r²SCAN": 0.0}, "emitted_light_eV": {"HSE06": 0.22, "DD-r²SCAN": 0.61, "HISS": 0.28, "r²SCAN": 0.07}, "absorbed_light_that_frees_the_carrier_eV": {"HSE06": 4.02, "DD-r²SCAN": 4.57, "HISS": 4.46, "r²SCAN": 3.53}, "direct_multiphonon_cross_section_at_300_K_cm²": {"HSE06": 1.2e-15, "DD-r²SCAN": 1e-16, "HISS": 9.5e-16, "r²SCAN": 1.5e-15}, "its_range_among_the_hybrids_in_decades": 1.1, "in_HSE06": {"coupling_eV_per_u½Å": 0.0069, "coupling_taken_at": "S_O–O_i(-1)", "Sommerfeld_factor_at_300_K": 1.0, "coefficient_at_300_K_cm³_per_s": 1.1e-08, "cross_section_cm²": {"150 K": 1.7e-15, "450 K": 1e-15}, "its_activation_energy_near_300_K_eV": -0.01}}, "hole_capture": {"reaction": "S_O–O_i(-1) + h⁺ → S_O–O_i(0)", "centre": "attractive", "energy_released_eV": {"HSE06": 3.75, "DD-r²SCAN": 4.13, "HISS": 4.39, "r²SCAN": 2.86}, "Marcus's_barrier_eV": {"HSE06": 0.45, "DD-r²SCAN": 0.59, "HISS": 0.63, "r²SCAN": 0.18}, "emitted_light_eV": {"HSE06": 1.7, "DD-r²SCAN": 2.01, "HISS": 2.11, "r²SCAN": 1.05}, "its_width_at_0_K_eV": {"HSE06": 0.59, "DD-r²SCAN": 0.61, "HISS": 0.64, "r²SCAN": 0.53}, "absorbed_light_that_frees_the_carrier_eV": {"HSE06": 5.5, "DD-r²SCAN": 5.97, "HISS": 6.3, "r²SCAN": 4.52}, "doubts_on_the_cross_section": "An attractive centre often captures much faster through its hydrogen-like states.", "direct_multiphonon_cross_section_at_300_K_cm²": {"HSE06": 7.3e-21, "DD-r²SCAN": 5.9e-23, "HISS": 6.1e-23, "r²SCAN": 1.4e-17}, "its_range_among_the_hybrids_in_decades": 2.1, "in_HSE06": {"coupling_eV_per_u½Å": 0.0043, "coupling_taken_at": "S_O–O_i(0)", "Sommerfeld_factor_at_300_K": 15.0, "coefficient_at_300_K_cm³_per_s": 4.8e-14, "cross_section_cm²": {"150 K": 1.1e-21, "450 K": 5.3e-20}, "its_activation_energy_near_300_K_eV": 0.11}}, "agreement_between_methods": {"the_level_lies": {"in the gap's upper half": "HSE06, DD-r²SCAN, HISS and r²SCAN"}, "the_lower_barrier_on_the_curves_is": {"the electron's": "HSE06, DD-r²SCAN, HISS and r²SCAN"}, "the_electron's_capture_is": {"inverted": "HSE06, DD-r²SCAN, HISS and r²SCAN"}, "the_hole's_capture_is": {"inverted": "HSE06, DD-r²SCAN, HISS and r²SCAN"}, "range_of_λ_among_the_hybrids_as_percent_of_its_mean": 10}, "atoms_in_HSE06": {"orbital_that_takes_the_carrier": "By Löwdin's projections at x = 0.5 and one k-point, which can make like atoms differ, it has 38% on S1 (mostly p) and 29% on O1 (mostly p), and 1% on the half of the atoms that is furthest from the defect.", "bonds_and_near_distances_that_change_most_Å_from_0_to_-1": ["O1–S1 1.696 → 2.133", "Hf7–O1 3.238 → 2.902", "O1–Hf3 2.337 → 2.202", "Hf4–S1 2.765 → 2.634", "Hf5–S1 3.091 → 2.977", "Hf6–O2 2.167 → 2.069"], "columns": "atom | place at x = 0, in Å from the defect's middle | move to x = 1, in Å | moments at x = 0 and 1, in μB | Bader charges likewise", "nearest_atoms": ["S1 | 0.00 0.00 0.00 | -0.01 -0.07 -0.13 | 0.00 0.36 | -0.13 -0.78", "O1 | -0.74 1.20 0.94 | -0.08 0.18 0.26 | 0.00 0.37 | -1.21 -1.14", "Hf1 | -2.36 -0.41 0.52 | 0.05 0.07 0.03 | 0.00 0.02 | 2.70 2.68", "O2 | 1.73 -1.40 -1.10 | 0.14 -0.05 -0.05 | 0.00 0.05 | -1.39 -1.39", "Hf2 | 0.78 2.40 -0.04 | -0.09 -0.08 0.05 | 0.00 0.04 | 2.72 2.70", "O3 | -1.26 -2.20 -0.10 | -0.04 -0.01 0.02 | 0.00 0.02 | -1.35 -1.35", "O4 | 1.42 -1.62 1.57 | 0.01 0.03 -0.02 | 0.00 0.00 | -1.41 -1.41", "O5 | 0.07 1.83 -2.01 | 0.01 0.00 -0.03 | 0.00 0.00 | -1.36 -1.36", "Hf3 | 0.27 0.06 2.72 | -0.03 0.06 -0.06 | 0.00 0.00 | 2.75 2.75", "O6 | 1.78 1.20 1.72 | 0.04 -0.01 0.00 | 0.00 0.00 | -1.41 -1.41", "Hf4 | 1.10 0.13 -2.54 | 0.00 -0.03 0.02 | 0.00 0.03 | 2.75 2.73", "Hf5 | 0.64 -3.02 0.12 | -0.01 0.05 -0.02 | 0.00 0.02 | 2.76 2.75", "Hf6 | 3.32 -2.49 -2.09 | 0.04 -0.02 -0.02 | 0.00 0.01 | 2.77 2.76", "Hf7 | -2.64 2.64 3.13 | 0.03 -0.02 -0.01 | 0.00 0.01 | 2.78 2.78"]}, "curves_in_HSE06": {"columns": "x | Q in u½Å | the cell's energy in eV above its own minimum, of S_O–O_i(0) | of S_O–O_i(-1). Brackets mark a point that the curve leaves out, as one charge's electrons are changing their state there or before it, and a dash one that wasn't obtained.", "points": ["-0.79 | -2.90 | 2.652 | –", "-0.62 | -2.26 | 1.443 | –", "-0.43 | -1.58 | 0.636 | (2.690)", "-0.25 | -0.90 | 0.188 | 2.120", "0.00 | 0.00 | 0.000 | 1.471", "0.25 | 0.91 | 0.151 | 0.876", "0.50 | 1.83 | 0.542 | 0.397", "0.75 | 2.74 | 1.098 | 0.099", "1.00 | 3.65 | 1.757 | 0.000", "1.30 | 4.74 | 2.600 | 0.129", "1.65 | 6.02 | 3.580 | 0.569", "2.05 | 7.48 | (4.677) | 1.335", "2.56 | 9.36 | – | 2.645"]}, "host_crystal": {"primitive_cell_Å": ["5.1136 0.0000 -0.0068", "0.0000 5.1816 0.0000", "-0.8647 0.0000 5.2237"], "supercell_matrix": [[-1, 2, -1], [1, 2, 1], [2, -1, -1]], "nearest_image_Å": 12.4, "means_over_directions_in_r²SCAN": {"optical_permittivity": 4.55, "static_permittivity": 17.6, "mean_longitudinal_optical_phonon_meV": 83}, "masses_of_one_band_and_valley_in_HSE06": {"electron": {"density_of_states": 1.6, "harmonic_mean": 1.3}, "hole": {"density_of_states": 3.1, "harmonic_mean": 2.7}}}, "notes_on_the_results": {"notes_with_values_in_HSE06_unless_they_name_another_method": ["In S_O–O_i(0), S has left its site.", "In S_O–O_i(-1), S has left its site.", "S_O–O_i(-1) is never the lowest charge if another defect of the same atoms counts at 0 (a negative U), by at least 0.54 eV: 0 and -2 are equal at 3.21 eV from the valence band's edge.", "In r²SCAN the curves leave out one or more points at or between the minima, from where the energy or slope breaks from their trend, so barriers beyond that are less sure."]}, "run_times": ["HSE06 relaxation and search for lower electronic states in our DFT code, 3 runs (145 atoms): 33 to 38 s each on one H100.", "HSE06 in our DFT code: both charges' relaxations, the points of both curves, and the searches for lower electronic states (145 atoms): 237 s on one H100.", "HSE06 relaxation of the perfect supercell, and band edges in the primitive cell, in our DFT code (144 atoms): 19 s on one H200.", "HSE06 electron–phonon couplings with the band edges in our DFT code (145 atoms): 160 s on one H100.", "DD-r²SCAN in our DFT code: both charges' relaxations, the points of both curves, and the searches for lower electronic states (145 atoms): 318 s on one H100.", "DD-r²SCAN relaxation of the perfect supercell, and band edges in the primitive cell, in our DFT code (144 atoms): 17 s on one H200.", "HISS in our DFT code: both charges' relaxations, the points of both curves, and the searches for lower electronic states (145 atoms): 346 s on one H100.", "HISS relaxation of the perfect supercell, and band edges in the primitive cell, in our DFT code (144 atoms): 49 s on one H200.", "r²SCAN in our DFT code: both charges' relaxations, the points of both curves, and the searches for lower electronic states (145 atoms): 1,413 s on 32 vCPUs (AMD EPYC 9755).", "r²SCAN relaxation of the perfect supercell, and band edges in the primitive cell, in our DFT code (144 atoms): 20 s on 32 vCPUs (AMD EPYC)."]}